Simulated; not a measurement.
{"formula": "AgVO3", "space_group": "C2/c", "property": "band gap under pressure", "method": {"name": "r²SCAN, from cells of slightly less and more volume with the shape and atoms relaxed, at 0 K", "program": "dft", "known_error": "In our tests of r²SCAN on nine mostly stiff crystals without moments, the gap's dE/d ln V was on average 1.0 eV from the measured one and its dE/dP 7 meV per GPa, though a soft crystal's error per GPa can be many times that."}, "notes": ["The remaining notes are on the crystal's structure and ground state.", "A crystal with this formula and space group has been made, but this one began from another, predicted structure, and needn't have the same arrangement of atoms.", "r²SCAN puts Cu's and Ag's filled d levels too high, so such a compound's gap is typically 0.8 to 1.5 eV too narrow, and can close."], "structure": {"cell": {"a": 10.722, "b": 9.979, "c": 5.77, "beta": 110.76}, "sites": [["Ag", "4e", 0, 0.0883, 0.25], ["Ag", "4e", 0, 0.7588, 0.25], ["V", "8f", 0.185, 0.4167, 0.234], ["O", "8f", 0.1306, 0.2628, 0.1414], ["O", "8f", 0.1314, 0.4674, 0.48], ["O", "8f", 0.1491, 0.0815, 0.6573]], "relaxed_in": "r²SCAN", "starting_structure": "a calculated one from the Alexandria database"}, "values": {"gap_slope_with_pressure_meV_per_GPa": -39.6, "gap_slope_with_log_volume_eV": 1.41, "least_direct_gap_slope_with_log_volume_eV": 2.27, "hydrostatic_bulk_modulus_GPa": 35.6}, "ground_state": {"method": "r²SCAN", "program": "dft", "energy_above_hull_meV_per_atom": 5, "band_gap_eV": 2.0, "magnetic_order": "none"}, "notes_on_the_results": {"notes": ["With 2% less and more volume (steps of 0.02 in ln V), and the shape and atoms relaxed, the pressure changes by +0.76 and −0.67 GPa, which is a bulk modulus of 35.6 GPa. Each 1% of volume changes a by 0.20%, b by 0.77% and c by 0.17%, and the angles too.", "The r²SCAN gap changes by −26 meV when squeezed and by +31 meV when stretched, so dE/d ln V is 1.41 eV and dE/dP is −39.6 meV per GPa.", "The least direct gap changes by −44 meV when squeezed and by +47 meV when stretched, so its dE/d ln V is 2.27 eV and its dE/dP is −63.7 meV per GPa.", "The remaining notes are on the crystal's structure and ground state.", "The crystal lies 5 meV per atom above another structure of this formula, one from the Materials Project in space group Cm."]}, "run_times": {"this_property": ["r²SCAN relaxation in a fixed cell, 7 runs (20 atoms, 144 k-points): from 17 s (2 steps) to 75 s (6 steps) on 16 vCPUs (Intel Xeon), summing to 5.5 min.", "r²SCAN single point with band energies, 3 runs (20 atoms, 36 k-points, bands at 63 k-points): 5 to 15 s each on 16 vCPUs, summing to 29 s.", "Together these used 97 vCPU-minutes."]}}